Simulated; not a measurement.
{"formula": "VCuGe2", "space_group": "P4/nmm", "property": "relaxed structure and formation energy", "method": {"name": "r²SCAN", "program": "dft", "known_error": "On alloys and other crystals with few anions or none in our tests, it missed measured formation enthalpies by 0.05 eV per atom and volumes by 1.5% on average. Its competing phases and elements may have used any of our builds. Put on one zero, their energies agreed within 0.13 meV per atom in nine of ten, but about one magnetic run in fifty ended in another state."}, "notes": ["A learned potential took the relaxation's first steps, and DFT finished it. No distortion of lower symmetry was looked for, except any that an order of spins or orbitals brings, so the crystal may be unstable against one.", "The hull is built from a list of measured and predicted phases of these elements, in the same method. Most of those were relaxed by a learned potential and then loosely by DFT, which in a few left the potential's cell as it was.", "In our tests the cohesive energies of 22 transition metals missed by 0.4 eV per atom on average, and a compound carries its elements' errors in proportion.", "The states at the Fermi level are averaged over about 0.1 eV.", "A label such as Ge1 counts that element's sites, in the structure's order.", "The formation energy is relative to bcc V, fcc Cu and diamond Ge.", "Our list of phases has no other structure of this formula, so none was compared."], "values": {"formation_energy_eV_per_atom": -0.103, "energy_above_hull_meV_per_atom": 66, "cohesive_energy_eV_per_atom": 4.18, "band_gap_eV": 0.0, "states_at_fermi_level_per_eV_per_atom": 0.3, "unenhanced_sommerfeld_coefficient_mJ_per_K2_per_mol_of_atoms": 0.71, "density_g_per_cm3": 7.75, "volume_Å3_per_atom": 13.91, "magnetic_order": "none", "dimensions_of_bonding": 3, "is_polar": false, "nearest_neighbours_Å": {"Cu–Ge": 2.45, "Ge–Ge": 2.54, "V–Ge": 2.63}, "neighbours": {"V": "8 Ge (4 at 2.63 and 4 at 2.64 Å) and 4 Cu at 2.99 Å [distorted cuboctahedron]", "Cu": "4 Ge at 2.45 Å, 4 Cu at 2.54 Å and 4 V at 2.99 Å [cuboctahedron]", "Ge1": "4 Ge at 2.54 Å and 4 V at 2.63 Å", "Ge2": "4 Cu at 2.45 Å and 4 V at 2.64 Å"}, "shortest_distances_of_other_pairs_Å": {"V–V": 3.59}, "lowest_mixture_of_other_formulas": [{"formula": "V5Ge3", "space_group": "I4/mcm", "share_of_atoms": 0.4, "formation_energy_eV_per_atom": -0.422, "structure_is_from": "the Materials Project"}, {"formula": "Ge", "share_of_atoms": 0.35}, {"formula": "Cu", "share_of_atoms": 0.25}], "energy_above_that_mixture_meV_per_atom": 66}, "structure": {"origin_choice": 2, "cell": {"a": 3.591, "c": 8.632}, "sites": [["V", "2c", 0.25, 0.25, 0.2766], ["Cu", "2a", 0.75, 0.25, 0], ["Ge", "2b", 0.75, 0.25, 0.5], ["Ge", "2c", 0.25, 0.25, 0.8066]], "relaxed_in": "r²SCAN", "before_relaxation": {"source": "a calculated one from the Open Quantum Materials Database", "space_group": "P4/nmm", "origin_choice": 2, "cell": {"a": 3.623, "c": 8.672}, "sites": [["V", "2c", 0.25, 0.25, 0.2764], ["Cu", "2a", 0.75, 0.25, 0], ["Ge", "2b", 0.75, 0.25, 0.5], ["Ge", "2c", 0.25, 0.25, 0.8044]]}}, "notes_on_the_results": {"notes": ["No lower state came from starting with parallel or opposed spins. The first, coarse run had moments, which died in the relaxation."]}, "run_times": {"relaxation_and_ground_state": ["The learned potential PET-OMat, first guess at the structure, which DFT may not use (8 atoms): 9 s on 4 vCPUs (AMD EPYC).", "r²SCAN single point, 11 runs: from 7 s (8 atoms, 294 k-points, light settings) to 30 s (16 atoms, 144 k-points, spin-polarised, light settings) on 4 vCPUs (AMD EPYC), summing to 2.8 min.", "r²SCAN single point, 2 runs (16 atoms, spin-polarised, light settings): 14 s (150 k-points) and 20 s (144 k-points) on 16 vCPUs (AMD EPYC).", "r²SCAN relaxation, 2 runs (8 atoms, 300 k-points, spin-polarised, 6 steps): 11 to 13 s each on 16 vCPUs (AMD EPYC).", "r²SCAN single point with band energies, 2 runs (8 atoms, 384 k-points): 8 s (bands at 14 k-points) and 14 s (bands at 205 k-points) on 4 vCPUs (AMD EPYC).", "r²SCAN single point with band energies (8 atoms, 384 k-points, bands at 614 k-points): 12 s on 16 vCPUs (AMD EPYC).", "Together these used 32 vCPU-minutes."]}}